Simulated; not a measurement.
{"formula": "Ba5Fe4S11", "space_group": "Pmn2_1", "property": "piezoelectric response", "method": {"name": "r²SCAN+rVV10, from the Berry phases and stresses of strained cells, the Born charges and the vibrations at Γ, at 0 K, with those charges from Berry phases, and with the electronic permittivity in HSE06, in its magnetic order and averaged over that order's domains", "program": "dft", "known_error": "In our tests of r²SCAN on three crystals like wurtzite, d₃₃ was 2 to 20% from the measured one, and a soft crystal's coefficients, or those whose electrons' and atoms' parts largely cancel, can be much further off; none of those tests was on a magnet."}, "notes": ["Perturbation theory here doesn't take r²SCAN with spin, so the electronic permittivity, on which k² and g rest in part, is HSE06's. In our tests HSE06's electronic permittivity was 5% below the measured one in MnO, and 7 to 25% below PBEsol+U's in four oxides.", "The coefficients are the independent ones of one structural domain, in Voigt's notation, with x along a and y in the plane of a and b. e is for a held strain, and d for a free crystal. Both change sign in the inverted crystal.", "The remaining notes are on the crystal's structure and ground state.", "Without a U, the gap in r²SCAN+rVV10 of a compound with moments on an open d shell can be several times too narrow.", "r²SCAN+rVV10 can choose the wrong magnetic order, or give one to a crystal that really has none."], "caution": "The crystal's structure or ground state is in some doubt; see the notes after the results.", "structure": {"cell": {"a": 16.023, "b": 7.24, "c": 8.852}, "sites": [["Ba", "2a", 0, 0.0283, 0], ["Ba", "4b", 0.1729, 0.5253, 0.241], ["Ba", "4b", 0.196, 0.9792, 0.6231], ["Fe", "2a", 0, 0.0448, 0.3853], ["Fe", "2a", 0, 0.385, 0.546], ["Fe", "4b", 0.117, 0.523, 0.8508], ["S", "2a", 0, 0.0892, 0.6383], ["S", "2a", 0, 0.3389, 0.2976], ["S", "2a", 0, 0.5817, 0.9752], ["S", "4b", 0.1174, 0.9345, 0.2904], ["S", "4b", 0.1184, 0.5402, 0.5957], ["S", "4b", 0.1726, 0.2555, 0.9292], ["S", "4b", 0.2023, 0.7473, 0.9232]], "relaxed_in": "r²SCAN+rVV10", "starting_structure": "a measured one from the Crystallography Open Database"}, "values": {"largest_longitudinal_e_C_per_m2": 0.14, "largest_longitudinal_d_pC_per_N": 3.9, "largest_shear_d_pC_per_N": 7.3, "size_of_hydrostatic_d_pC_per_N": 0.2, "largest_longitudinal_g_mV_m_per_N": 33.5, "largest_thickness_coupling_k2_percent": 0.2, "largest_shear_thickness_coupling_k2_percent": 0.7, "largest_clamped_film_e31f_C_per_m2": 0.15, "largest_harvesting_figure_GPa": 0.19, "e_C_per_m2": {"e15": 0.13, "e24": 0.07, "e31": 0.08, "e32": -0.03, "e33": 0.04}, "d_pC_per_N": {"d15": 7.3, "d24": 3.0, "d31": 2.5, "d32": -3.0, "d33": 0.7}, "elastic_constants_GPa": {"C11": 68.2, "C12": 36.9, "C13": 26.7, "C22": 46.3, "C23": 28.2, "C33": 87.2, "C44": 22.4, "C55": 17.7, "C66": 10.1}}, "ground_state": {"method": "r²SCAN+rVV10", "program": "dft", "energy_above_hull_meV_per_atom": 0, "magnetic_order": "antiferromagnetic"}, "notes_on_the_results": {"notes": ["The longitudinal e is largest in size along (x, y, z) = (0.79, 0.00, 0.62), at +0.14 C/m². Of that, −0.04 comes from the electrons with the atoms held, and +0.18 from the atoms' shifts.", "A plate's most nearly longitudinal thickness vibration has a coupling k² of up to 0.2%, with the plate's normal along (x, y, z) = (0.79, 0.00, 0.61). Along it, the static permittivity with the cell held is 13.1, and the stiffness against stretching is 68 GPa. A shear thickness vibration's k² is up to 0.7%, with the normal along a. Its motion is along (x, y, z) = (0.00, 0.00, 1.00), with an e of 0.13 C/m² in size and a stiffness at zero field of 17.7 GPa. The static permittivity along that normal is 14.1.", "In a film that its substrate holds in the plane, the transverse coefficient e₃₁,f, which is the charge on its faces for a stretch in the plane, is up to 0.15 C/m² in size, with the film's normal along (x, y, z) = (0.88, 0.00, 0.47). With that normal, e₃₁,f is −0.15 C/m² for a stretch along (x, y, z) = (−0.47, 0.00, 0.88), against −0.07 for one across that. Of the −0.15, +0.14 comes from the electrons with the atoms held, and −0.29 from the atoms' shifts. The harvesting figure e₃₁,f²/ε is up to 0.19 GPa, with the normal along (x, y, z) = (0.88, 0.00, 0.48), where the film's relative permittivity is 13.6.", "In size, the largest longitudinal d is 3.9 pC/N, along (x, y, z) = (0.80, 0.00, 0.60). The largest voltage coefficient g of a plate with electrodes on its faces, which is d over the free crystal's permittivity, both along its normal, is 33.5 mV m/N, along (x, y, z) = (0.78, 0.00, 0.63). The largest shear coefficient of any cut is 7.3 pC/N in size, with the field along a, and the shear in a plane that contains the field. The hydrostatic coefficient, which is the polarisation that an equal pressure on all sides gives, is 0.2 pC/N in size. For a field along the polar axis, in whichever sense gives the larger result, the least of the three principal strain coefficients is −2.6 pC/N.", "For comparison, the crystal was relaxed again and calculated wholly in PBEsol, with a U of 3.5 eV on Fe, without dispersion forces. Its volume there is 2.2% smaller. Its gap on the k-mesh is then 0.99 eV. That gives a largest longitudinal e of 0.18 C/m² and d of 5.2 pC/N. That relaxation, and any run in PBEsol with phonons or Berry phases, count in this record's times, but not in its values.", "The remaining notes are on the crystal's structure and ground state.", "A non-collinear magnetic order, of which none was calculated, is likely to be lower.", "In its magnetic order, a distortion shifts atoms by up to 0.03 Å, which is averaged out in the structure that is given."]}, "run_times": {"this_property": ["r²SCAN+rVV10 finite-difference Γ-point phonons with their ground state (80 atoms, 12 k-points, spin-polarised): 99 min on 16 vCPUs (AMD EPYC).", "r²SCAN+rVV10 single point with Berry-phase polarisation, 130 runs (80 atoms, spin-polarised): from 83 s (24 k-points) to 22 min (45 k-points) on 16 vCPUs, summing to 18 h.", "HSE06 single point (80 atoms, 9 k-points, spin-polarised): 8.2 min on 16 vCPUs (AMD EPYC).", "HSE06 DFPT permittivity and Born charges with their ground state (80 atoms, 9 k-points, further k-points of its own for the field's response, spin-polarised): 95 min on 32 vCPUs (Intel Xeon).", "PBEsol+U single point, 2 runs (80 atoms, spin-polarised): 72 s (9 k-points) and 4.0 min (24 k-points) on 16 vCPUs (Intel Xeon).", "PBEsol+U relaxation (80 atoms, 9 k-points, spin-polarised, 6 steps): 5.4 min on 16 vCPUs (Intel Xeon).", "PBEsol+U single point with band energies, 2 runs (80 atoms, 24 k-points, spin-polarised): 5.0 min (bands at 20 k-points) and 5.2 min (bands at 54 k-points) on 16 vCPUs.", "PBEsol+U DFPT Γ-point phonons, permittivity and Born charges with their ground state (80 atoms, 12 k-points, further k-points of its own for the field's response, spin-polarised): 5.2 h on 16 vCPUs (Intel Xeon).", "PBEsol+U single point with Berry-phase polarisation, 9 runs (80 atoms, 24 k-points, spin-polarised): 67 s to 3.8 min each on 16 vCPUs, summing to 20 min.", "Together these used 457 vCPU-hours."]}}